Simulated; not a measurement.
{"formula": "SrNi2P2", "space_group": "I4/mmm", "property": "vacancy", "of": {"defect": "Sr vacancy", "charge": 0}, "method": {"name": "r²SCAN supercell, relaxed in a fixed cell", "program": "dft", "known_error": "In 25 pure metals the vacancy's energy was 0.3 eV from the measured one on average and up to 1.1 eV off; no alloy or metallic compound was checked, and of magnetic compounds only two oxides, whose O vacancies were 0.3 and 0.9 eV too high."}, "notes": ["It is in a supercell of 60 atoms that repeats every 11.0 Å.", "In the compound the chemical potential of Sr is at most its element's, and wherever it is lower, the vacancy costs less by as much."], "values": {"formation_energy_with_its_atom_put_in_its_element_eV": 3.37, "the_same_with_no_atom_moved_eV": 3.53, "element_as": "fcc Sr (space group Fm-3m, ferromagnetic in r²SCAN, unlike the real metal; the moments lower that metal by about 8 meV per Sr atom)", "change_of_net_moment_muB": 0.0}, "structure": {"cell": {"a": 3.887, "c": 11.105}, "sites": [["Sr", "2a", 0, 0, 0], ["Ni", "4d", 0, 0.5, 0.25], ["P", "4e", 0, 0, 0.3485]], "relaxed_in": "r²SCAN", "starting_structure": "a calculated one from the Materials Project"}, "ground_state": {"method": "r²SCAN", "program": "dft", "energy_above_hull_meV_per_atom": 0, "magnetic_order": "none"}, "notes_on_the_results": {"notes": ["Relaxing moves the nearest atoms: 8 P by 0.04 Å outwards on average; 8 Ni by 0.03 Å outwards.", "A learned potential (PET-OMat) gave DFT its first guess, and found no other low minimum by pushing the atoms around this vacancy.", "The remaining notes are on the crystal's structure and ground state.", "The crystal's relaxation began in space group Immm with 15 atoms in the primitive cell, and ended within 0.03 Å of the higher symmetry of space group I4/mmm."]}, "run_times": {"this_property": ["The learned potential PET-OMat, relaxations of a supercell with a vacancy (59 atoms, 1 defect position): 20 s on 16 vCPUs (AMD EPYC).", "r²SCAN relaxation in a fixed cell, 2 runs (16 k-points, 4 steps): 19 s (60 atoms) and 26 s (59 atoms) on 16 vCPUs (Intel Xeon).", "r²SCAN single point, 4 runs (59 atoms): from 21 s (16 k-points) to 61 s (144 k-points) on 16 vCPUs, summing to 2.7 min.", "r²SCAN single point, 2 runs (5 atoms): 7 s (192 k-points) and 15 s (1,728 k-points) on 4 vCPUs (Intel Xeon).", "Together these used 62 vCPU-minutes.", "Its runs, timed or not, include those on the perfect crystal, but not any shared ones behind its element's energy."]}}